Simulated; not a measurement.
{"formula": "Cs3KCu2As2", "space_group": "Pm", "property": "band gap", "method": {"name": "HSE06, without phonons or spin–orbit coupling, but for the values that name the coupling", "program": "dft", "known_error": "In our tests on 80 compounds of Cu or Ag, HSE06 missed the measured gap by 0.35 eV on average, and was usually too narrow."}, "notes": ["Coordinates of k are in the reciprocal axes of the conventional cell."], "caution": "The crystal's structure or ground state is in some doubt; see the notes after the results.", "values": {"band_gap_eV": 1.54, "gap_type": "indirect", "valence_top_at": "Γ", "conduction_bottom_at": "zone-boundary point k = (0, 0, 0.5)", "least_direct_gap_eV": 1.62, "least_direct_gap_at": "Γ", "band_gap_with_spin_orbit_eV": 1.54}, "structure": {"cell": {"a": 6.254, "b": 6.167, "c": 7.125, "beta": 110.32}, "sites": [["Cs", "1a", 0, 0, 0], ["Cs", "1a", 0.3575, 0, 0.6806], ["Cs", "1b", 0.1023, 0.5, 0.3389], ["K", "1b", 0.7605, 0.5, 0.6531], ["Cu", "2c", 0.5516, 0.2432, 0.1785], ["As", "1a", 0.7583, 0, 0.4198], ["As", "1b", 0.3761, 0.5, 0.936]], "relaxed_in": "r²SCAN+rVV10", "starting_structure": "a calculated one from the Open Quantum Materials Database"}, "ground_state": {"method": "r²SCAN+rVV10", "program": "dft", "energy_above_hull_meV_per_atom": 13, "band_gap_eV": 1.02, "magnetic_order": "none"}, "notes_on_the_results": {"notes": ["Spin–orbit coupling doesn't change the gap in r²SCAN on this structure, and so is taken not to change HSE06's.", "The remaining notes are on the crystal's structure and ground state.", "The crystal's relaxation moved far from the starting structure."]}, "run_times": {"this_property": ["HSE06 single point with band energies (8 atoms, 72 k-points, bands at 4 k-points): 43 s on 16 vCPUs (Intel Xeon).", "r²SCAN single point, 2 runs (8 atoms): 15 s (36 k-points) and 43 s (150 k-points) on 4 vCPUs (Intel Xeon).", "r²SCAN single point with band energies, 2 runs (8 atoms, 36 k-points): 26 s (bands at 29 k-points) and 42 s (bands at 103 k-points) on 4 vCPUs (Intel Xeon).", "r²SCAN+SOC single point with band energies (8 atoms, 36 k-points, with a search for the band edges over many further k-points): 94 s on 16 vCPUs (Intel Xeon).", "Together these used 45 vCPU-minutes.", "Of these, the runs added for a study of the band edges with spin–orbit coupling (methods run: r²SCAN, r²SCAN+SOC) used 33 vCPU-minutes.", "A calculation may also rest on runs that weren't added for it."]}}